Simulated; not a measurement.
{"formula": "CdP4", "space_group": "P2_1/c", "property": "point defect", "of": {"defect": "O on P's site", "site": ["P", "4e", 0.2623, 0.2104, 0.7519]}, "method": {"name": "DD-RSH-CAM supercell at one k-point, with the atoms held where r²SCAN left them after a search in PBEsol, and corrected for its size", "program": "VASP 6.6.1, with our DFT code for the band gap and the permittivities, and pydefect 0.10.1 for the correction", "known_error": "Seventeen donors' levels were 0.19 eV from measured ones on average, but the six deeper than 0.1 eV were 0.4 off and the worst 1.7."}, "notes": ["Charges from +1 to −1 were calculated, in a supercell of 50 atoms whose images lie 10.0 Å apart. There, at one mean-value k-point, away from Γ, VASP relaxed twelve defect structures with PBEsol, and then, with r²SCAN, the best at each charge that the defect held. A relaxation stops, often at its first step in the second functional, once it is predicted to gain under 4 meV more in the first or 8 meV in the second, and that gain is counted. One that runs out of steps may have up to 50 meV left. The size correction (after Kumagai and Oba) uses a static permittivity of 16 to 26 by axis. Of two sites it is on the one that is lowest at a charge of +1, by 1.26 eV in PBEsol. Its other charges were started only there, and on another site its levels may differ.", "Only the nearest neighbours are listed, so longer bonds may be left out."], "caution": "Some of these results are doubtful; see the notes after them.", "structure": {"cell": {"a": 5.289, "b": 5.176, "c": 7.66, "beta": 99.41}, "sites": [["Cd", "2a", 0, 0, 0], ["P", "4e", 0.2623, 0.2104, 0.7519], ["P", "4e", 0.3995, 0.602, 0.1003]], "relaxed_in": "r²SCAN", "starting_structure": "a measured one from the Crystallography Open Database"}, "values": {"host_band_gap_eV": 0.98, "stable_charges": [1, -1], "transition_levels": [{"charges": "+1/-1", "above_valence_band_eV": 0.37, "below_conduction_band_eV": 0.61}]}, "ground_state": {"method": "r²SCAN", "program": "our DFT code", "energy_above_hull_meV_per_atom": 0, "magnetic_order": "none"}, "repeats": [{"of": "the study of a defect in DD-RSH-CAM", "report": ["Our DFT code repeated one DD-RSH-CAM run for each charge that counts, on the structure that was picked from VASP's runs, with its own PAW files. Counting from the valence-band top, it has (+1/−1) at 0.35 eV (0.37 eV). VASP's values are in brackets. The gap, the step from the supercell's k-point to the true valence-band top and the permittivity weren't repeated. Our DFT code's orbitals weren't examined, so VASP's runs decide which states count."], "run_times": {"this_calculation": ["Our DFT code, DD-RSH-CAM single point, 3 runs (50 atoms, 1 k-point): from 2.2 min to 2.4 min (charged cell) on 16 vCPUs (AMD EPYC), summing to 7.0 min.", "pydefect, finite-size charge corrections, 2 runs: 2 s each on 4 vCPUs (AMD EPYC).", "Our DFT code, r²SCAN single point with band energies (10 atoms, 90 k-points, bands at 26 k-points): 13 s on 4 vCPUs (AMD EPYC).", "Together these used 1.9 vCPU-hours."]}}], "notes_on_the_results": {"notes": ["VASP then ran DD-RSH-CAM on two of the defect's structures and on the perfect cell, with the atoms held. Those are the states that were stable in r²SCAN or might become so, and the hybrid hasn't tested any other charge. The valence-band top is the perfect cell's highest level, moved by r²SCAN's step from its k-point to the true top, and the gap of 1.0 eV is DD-RSH-CAM's by our DFT code. DD-RSH-CAM's share of exact exchange falls from 100% at short range to 9% at long range, which is the inverse of the crystal's electronic permittivity, and is half way between at 0.4 Å.", "As the Fermi level rises through the gap, the defect's charge goes from +1 to −1. (+1/−1) lies 0.37 eV above the valence-band top and 0.61 eV below the conduction-band bottom. It takes more than one electron at once (negative U), and there the charge 0 lies 0.36 eV higher by a hydrogen-like estimate.", "Counting from the valence-band top, the study from r²SCAN's energies, in HSE06's gap of 1.0 eV, has (+1/−1) at 0.27 eV. That puts (+1/−1) 0.76 eV below HSE06's conduction-band bottom.", "At a charge of +1, it has 2 P at 1.68 Å, where P had 2 P at 2.18 Å and 1 Cd at 2.65 Å (of which 1 Cd is now 3.15 Å away), and lies 0.7 Å off the site. At a charge of −1, it has 1 P at 1.55 Å and 1 Cd at 2.38 Å, where P had 2 P at 2.18 Å and 1 Cd at 2.65 Å (of which 1 P is now 2.96 Å away), and lies 1.0 Å off the site.", "At a charge of −1, DD-RSH-CAM leaves a force of 1.0 eV/Å, net of any in the perfect cell, on an atom, so that state might gain up to some tenths of an eV by relaxing.", "The remaining notes are on the crystal's structure and ground state.", "At its size, the gap in r²SCAN is typically 20 to 40% too narrow, by our tests, and can be under half the real one."]}, "run_times": {"this_property": ["Our DFT code, r²SCAN DFPT permittivity and Born charges with their ground state (10 atoms, 120 k-points, 486-point k-mesh for the density and further k-points of its own for the field's response): 89 s on 16 vCPUs (AMD EPYC).", "Our DFT code, RPA@r²SCAN dielectric matrix at one q-point with its ground state (10 atoms, 4 k-points, 863 empty bands, 150 eV screening cutoff): 15 s on 16 vCPUs (AMD EPYC).", "Our DFT code, DD-RSH-CAM single point (10 atoms, 72 k-points): 52 s on 16 vCPUs (AMD EPYC).", "Our DFT code, DD-RSH-CAM's screened stand-in single point with band energies (10 atoms, 72 k-points, bands at 5 k-points): 1.7 min on 16 vCPUs (Intel Xeon).", "Our DFT code, r²SCAN single point (10 atoms, 48 k-points): 8 s on 4 vCPUs (AMD EPYC).", "Our DFT code, HSE06 single point with band energies (10 atoms, 72 k-points, bands at 5 k-points): 91 s on 16 vCPUs (AMD EPYC).", "Our DFT code, r²SCAN single point with band energies (10 atoms, 90 k-points, bands at 4 k-points): 10 s on 4 vCPUs (AMD EPYC).", "Our DFT code, r²SCAN DFPT Γ-point phonons, permittivity and Born charges with their ground state (10 atoms, 120 k-points, 486-point k-mesh for the density and further k-points of its own for the field's response): 78 s on 16 vCPUs (AMD EPYC).", "Our DFT code, r²SCAN DFPT Γ-point phonons with their ground state (10 atoms, 420 k-points): 64 s on 16 vCPUs (AMD EPYC).", "pydefect, finite-size charge corrections, 13 runs: 2 to 4 s each on 4 vCPUs, summing to 28 s.", "Its runs, timed or not, include those on the perfect crystal, and the semilocal search for the defect's structures."]}}